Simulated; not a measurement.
{"formula": "NdMgSi2", "space_group": "I4_1/amd", "property": "phonon spectrum", "method": {"name": "harmonic phonons by finite displacements in r²SCAN", "program": "Our DFT code for the forces and phonopy 4.13 for the interpolation, with our own scripts for the force constants and sums", "known_error": "In our tests on crystals that r²SCAN makes metals without moments, the entropy at 298 K was typically 2% from the measured one and at worst 13% too low (13 crystals), the highest optical frequency at Γ, without any longitudinal shift, typically 4% and at worst 14% (14), and the zone's boundary wasn't tested."}, "notes": ["The force constants are from frozen waves at 10 distinct wavevectors, on a superlattice that is at least 12 Å across. The softest waves were calculated again with more k-points.", "The electrons are smeared by 0.15 eV, which weakens any anomaly that comes from the Fermi surface.", "The sums over the modes are given whether or not the crystal survives to each temperature, and leave out anharmonicity, thermal expansion and the electrons' part.", "The sums also lack the part of the 4f electrons that are held in the core.", "The k-points can move a metal's low modes far: in our tests a denser mesh raised one by half in one metal, and made a large imaginary one real in another.", "An instability that the Fermi surface causes between the calculated wavevectors could be missed, as could a weak one to a uniform strain.", "The Debye temperature is that of a Debye spectrum with the same mean frequency, and can lie far from the usual one, which rests on the sound waves.", "The dispersion's lines are in the reciprocal axes of the conventional cell, and run from Γ up to the wave that doubles the primitive cell.", "Wavevectors q are in the reciprocal axes of the conventional cell.", "Our tests of these vibrations against measurement had no crystal with a partly filled 4f shell in the core.", "The remaining notes are on the crystal's structure and ground state.", "Nd is calculated as trivalent, with its 4f electrons held in the core, so their moment and levels are left out. Its PAW file is pslibrary's, regenerated with an added f projector that was set by agreement with VASP."], "values": {"has_imaginary_modes": false, "highest_frequency_cm-1": 472, "optical_frequencies_at_gamma_cm-1": [53, 53, 68, 68, 84, 93, 93, 106, 112, 127, 127, 135, 135, 144, 144, 149, 149, 177, 192, 206, 206, 207, 214, 215, 219, 219, 220, 220, 226, 226, 227, 227, 267, 277, 315, 330, 330, 332, 332, 420, 420, 444, 446, 465, 472], "frequencies_at_zone_boundary_cm-1": {"q = (0, 0, 1)": [31, 31, 31, 31, 55, 55, 80, 80, 88, 88, 109, 109, 127, 127, 136, 136, 144, 144, 150, 150, 181, 181, 207, 207, 214, 214, 219, 219, 220, 220, 225, 225, 228, 228, 234, 234, 303, 303, 331, 331, 331, 331, 421, 421, 445, 445, 467, 467], "q = (1/2, 1/2, 0)": [76, 76, 96, 96, 97, 97, 108, 108, 109, 109, 111, 111, 111, 111, 178, 178, 178, 178, 192, 192, 201, 201, 205, 205, 205, 205, 220, 220, 248, 248, 249, 249, 264, 264, 277, 277, 277, 277, 322, 322, 327, 327, 354, 354, 462, 462, 464, 464], "q = (1/2, 0, 1/2)": [91, 94, 95, 100, 100, 103, 103, 103, 105, 105, 116, 117, 143, 167, 169, 169, 171, 176, 181, 186, 187, 187, 193, 195, 196, 206, 206, 220, 222, 222, 223, 250, 253, 256, 268, 282, 282, 289, 305, 319, 321, 339, 339, 422, 441, 459, 460, 464]}, "dispersion_cm-1": {"(ζ, 0, 0)": {"ζ = 0": [0, 0, 0, 53, 53, 68, 68, 84, 93, 93, 106, 112, 127, 127, 135, 135, 144, 144, 149, 149, 177, 192, 206, 206, 207, 214, 215, 219, 219, 220, 220, 226, 226, 227, 227, 267, 277, 315, 330, 330, 332, 332, 420, 420, 444, 446, 465, 472], "ζ = 1/2": [91, 94, 95, 100, 101, 103, 103, 103, 105, 105, 116, 117, 143, 166, 169, 169, 173, 174, 183, 184, 187, 187, 193, 194, 196, 206, 206, 220, 222, 222, 224, 250, 253, 256, 268, 282, 283, 289, 305, 319, 321, 339, 339, 422, 441, 459, 460, 464], "ζ = 1": [31, 31, 31, 31, 55, 55, 80, 80, 88, 88, 109, 109, 127, 127, 136, 136, 144, 144, 150, 150, 181, 181, 207, 207, 214, 214, 219, 219, 220, 220, 225, 225, 228, 228, 234, 234, 303, 303, 331, 331, 331, 331, 421, 421, 445, 445, 467, 467]}, "(ζ, ζ, 0)": {"ζ = 0": [0, 0, 0, 53, 53, 68, 68, 84, 93, 93, 106, 112, 127, 127, 135, 135, 144, 144, 149, 149, 177, 192, 206, 206, 207, 214, 215, 219, 219, 220, 220, 226, 226, 227, 227, 267, 277, 315, 330, 330, 332, 332, 420, 420, 444, 446, 465, 472], "ζ = 1/4": [76, 85, 86, 90, 91, 93, 98, 99, 104, 109, 109, 110, 136, 137, 158, 163, 169, 170, 173, 184, 189, 191, 195, 203, 204, 207, 214, 215, 219, 226, 235, 235, 255, 259, 259, 271, 275, 293, 294, 294, 331, 347, 395, 399, 455, 456, 463, 465], "ζ = 1/2": [76, 76, 96, 96, 97, 97, 108, 108, 109, 109, 111, 111, 111, 111, 178, 178, 178, 178, 192, 192, 201, 201, 205, 205, 205, 205, 220, 220, 248, 248, 249, 249, 264, 264, 277, 277, 277, 277, 322, 322, 327, 327, 354, 354, 462, 462, 464, 464]}, "(0, 0, ζ)": {"ζ = 0": [0, 0, 0, 53, 53, 68, 68, 84, 93, 93, 106, 112, 127, 127, 135, 135, 144, 144, 149, 149, 177, 192, 206, 206, 207, 214, 215, 219, 219, 220, 220, 226, 226, 227, 227, 267, 277, 315, 330, 330, 332, 332, 420, 420, 444, 446, 465, 472], "ζ = 1/2": [16, 16, 29, 45, 45, 74, 74, 75, 91, 91, 108, 111, 127, 127, 136, 136, 144, 144, 149, 149, 178, 187, 206, 206, 213, 214, 218, 219, 219, 220, 220, 226, 226, 227, 227, 252, 289, 312, 330, 330, 331, 331, 420, 420, 444, 446, 466, 470], "ζ = 1": [31, 31, 31, 31, 55, 55, 80, 80, 88, 88, 109, 109, 127, 127, 136, 136, 144, 144, 150, 150, 181, 181, 207, 207, 214, 214, 219, 219, 220, 220, 225, 225, 228, 228, 234, 234, 303, 303, 331, 331, 331, 331, 421, 421, 445, 445, 467, 467]}}, "density_of_states": {"bin_width_cm-1": 25, "percent_of_modes": [0, 1, 2, 11, 12, 4, 8, 11, 13, 7, 7, 6, 3, 4, 1, 1, 2, 1, 7]}, "mean_frequency_cm-1": 218, "mean_frequency_by_element_cm-1": {"Nd": 104, "Mg": 228, "Si": 271}, "debye_temperature_of_the_mean_frequency_K": 419, "widest_gap_cm-1": 19, "branch_groups": [{"branches": 44, "range_cm-1": [0, 422], "kinetic_energy_percent": {"Si": 46, "Nd": 27, "Mg": 27}}, {"branches": 4, "range_cm-1": [441, 472], "kinetic_energy_percent": {"Si": 99}}], "zero_point_energy_meV_per_atom": 40.6, "vibrational_free_energy_meV_per_atom": {"50 K": 40, "100 K": 38, "200 K": 23, "298 K": -2, "600 K": -118, "1000 K": -332}, "vibrational_entropy_J_per_K_mol_atoms": {"50 K": 2.1, "100 K": 8.2, "200 K": 19.7, "298 K": 28.2, "600 K": 44.7, "1000 K": 57.2}, "isochoric_heat_capacity_J_per_K_mol_atoms": {"50 K": 5.0, "100 K": 12.8, "200 K": 20.0, "298 K": 22.4, "600 K": 24.3, "1000 K": 24.7}, "isochoric_specific_heat_at_298_K_J_per_g_K": 0.399, "mean_on_site_force_constant_N_per_m": {"Nd": 99, "Mg": 81, "Si": 140}, "rms_displacement_along_one_axis_at_298_K_Å": {"Nd": 0.077, "Mg": 0.096, "Si": 0.082}, "rms_displacement_along_one_axis_at_0_K_Å": {"Nd": 0.035, "Mg": 0.059, "Si": 0.051}, "rms_displacement_by_axis_at_298_K_Å": {"Nd": {"c": 0.074, "perpendicular to c": 0.078}, "Mg": {"c": 0.093, "perpendicular to c": 0.097}, "Si": {"c": 0.071, "perpendicular to c": 0.087}}}, "structure": {"origin_choice": 2, "cell": {"a": 4.262, "c": 36.658}, "sites": [["Nd", "8e", 0, 0.25, 0.2975], ["Mg", "8e", 0, 0.25, 0.1249], ["Si", "8e", 0, 0.25, 0.7641], ["Si", "8e", 0, 0.25, 0.8271]], "relaxed_in": "r²SCAN", "starting_structure": "a calculated one from the Materials Project"}, "ground_state": {"method": "r²SCAN", "program": "our DFT code", "energy_above_hull_meV_per_atom": 0, "magnetic_order_without_4f_moments": "none"}, "notes_on_the_results": {"notes": ["The zone's boundary is listed only where a wave doubles the cell. The softest mode there has 67% of its kinetic energy on Nd and 23% on Si, and moves the atoms mostly perpendicular to c."]}, "run_times": {"this_property": ["Our DFT code, r²SCAN single point, 81 runs: from 49 s (16 atoms, 512 k-points) to 14 min (64 atoms, 128 k-points) on 16 vCPUs, summing to 7.7 h.", "phonopy, phonon spectrum and thermal properties from given force constants (16 atoms): 3 s on 4 vCPUs (Intel Xeon).", "phonopy, phonon density of states from given force constants (16 atoms): 3 s on 4 vCPUs (Intel Xeon).", "phonopy, phonon dispersion from given force constants (16 atoms): 1 s on 4 vCPUs (Intel Xeon).", "Together these used 123 vCPU-hours."]}}